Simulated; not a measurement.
{"formula": "CaMg(CO3)2", "space_group": "R-3", "property": "the elastic constants, and the bulk, shear and Young's moduli", "method": {"name": "small strains, starting from the crystal as relaxed in revPBE", "program": "our DFT code", "run_in": "revPBE", "as_run": ["Our DFT code strained the relaxed crystal, in revPBE."], "by_quantity": ["bulk modulus: revPBE, Hill's mean"], "in_general": "The cell is strained slightly along each independent direction, its atoms are relaxed, and the elastic constants are read from the stresses, in the ground state's own method and magnetic order. The moduli are Hill's means for a dense polycrystal at 0 K. They say how a perfect crystal gives at first, and nothing of when it yields or breaks. Our DFT code, VASP or ABINIT gives the forces and stresses, and our own scripts fit the constants to them. Outside our DFT code they also relax the atoms, and they correct VASP's stress for its cutoff."}, "notes": ["Our DFT code strained the relaxed crystal, in revPBE."], "values": {"bulk_modulus_in_GPa": 79, "shear_modulus_in_GPa": 40, "Young's_modulus_in_GPa": 103}, "structure": {"cell": {"a": 4.895, "c": 16.525}, "sites": [["Ca", "3a", 0, 0, 0], ["Mg", "3b", 0, 0, 0.5], ["C", "6c", 0, 0, 0.2428], ["O", "18f", 0.0323, 0.28, 0.2438]], "relaxed_in": "revPBE", "starting_structure": "a measured one from the Crystallography Open Database"}, "notes_on_the_results": {"notes": ["Elastic constants in GPa (atoms relaxed under strains of about 1%, x along a and y in the plane of a and b): C₁₁ = 172, C₁₂ = 57.5, C₁₃ = 45.2, C₃₃ = 98.6, C₄₄ = 32.8, C₁₄ = 12.5, C₁₅ = −9.3.", "A polycrystal, by Hill's mean: bulk modulus 78.7 GPa, shear modulus 40.4 GPa, Young's modulus 103 GPa, Poisson's ratio 0.28."]}, "run_times": {"this_calculation": ["Our DFT code, revPBE relaxation in a fixed cell for the elastic constants, 4 runs (10 atoms, 196 k-points): from 16 s (4 steps) to 28 s (5 steps) on 16 vCPUs (Intel Xeon), summing to 91 s."]}}